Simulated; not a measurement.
{"formula": "VCrRu", "space_group": "Amm2", "property": "magnetic ground state among collinear orders", "method": {"name": "r²SCAN", "program": "dft", "known_error": "On metals of V to Ni other than oxides and halides in our tests, it told rightly whether a magnet has a net moment or is an antiferromagnet in 82 of 96, made strong magnets' net moments 14% too large on average, and gave moments to 13 of 22 that have no magnetic order. Its competing phases and elements may have used any of our builds. Put on one zero, their energies agreed within 0.13 meV per atom in nine of ten, but about one magnetic run in fifty ended in another state."}, "notes": ["The moments are spins alone, and a site's is that within a sphere whose radius is about 0.4 of its atom's shortest bond.", "A label such as V1 counts that element's sites, in the structure's order.", "The polarisation is averaged over about 0.1 eV.", "Moments that are too large can reverse the polarisation's sign, as they do in iron.", "r²SCAN puts the magnetic metals Cr, Fe and Co too low in energy beside many of their compounds, so one that has been made can seem unstable, most of all where that element is among its competing phases.", "In our tests r²SCAN made most magnetic metals' net moments too large, a few by over half. A weak moment can be several times too large, and even a large one may not be real."], "caution": "Some of these results are doubtful; see the notes after them.", "structure": {"cell": {"a": 2.959, "b": 4.218, "c": 12.681}, "sites": [["V", "2a", 0, 0, 0], ["V", "2a", 0, 0, 0.3339], ["Cr", "2a", 0, 0, 0.6564], ["Cr", "2b", 0.5, 0, 0.4992], ["Ru", "2b", 0.5, 0, 0.1722], ["Ru", "2b", 0.5, 0, 0.8354]], "relaxed_in": "r²SCAN", "starting_structure": "a calculated one from the Alexandria database"}, "values": {"magnetic_order": "ferrimagnetic", "kind_of_order_is_decided_in_this_method": true, "net_moment_μB_per_formula_unit": 1.05, "magnetisation_T": 0.31, "site_moments_μB": {"V1": 1.14, "V2": 0.68, "Cr1": 2.46, "Cr2": -1.87, "Ru1": -0.23, "Ru2": -0.28}, "spin_polarisation_at_fermi_level_percent": 70, "list_of_orders": [{"order": "the ground state's order (spins opposed in all of the Cr1–Cr2 pairs at 2.48 Å, all of the Cr2–V1 pairs at 2.58 Å, none of the Cr1–Cr1 pairs at 2.96 Å, none of the Cr1–V1 pairs at 4.36 Å and none of the Cr1–Cr1 pairs at 6.68 Å)", "energy_meV_per_magnetic_atom": 0}, {"order": "spins opposed in all of the Cr1–Cr2 pairs at 2.48 Å, all of the Cr2–V1 pairs at 2.58 Å, none of the Cr1–Cr1 pairs at 2.96 Å, all of the Cr1–V1 pairs at 4.36 Å and all of the Cr1–Cr1 pairs at 6.68 Å", "energy_meV_per_magnetic_atom": 14.1}, {"order": "spins opposed in all of the Cr1–Cr2 pairs at 2.48 Å, none of the Cr1–Cr1 pairs at 2.96 Å and half at 6.68 Å (no moment on V)", "energy_meV_per_magnetic_atom": 70}]}, "ground_state": {"method": "r²SCAN", "program": "dft", "energy_above_hull_meV_per_atom": 57}, "notes_on_the_results": {"notes": ["By their coarse meshes of k-points, the list's energies can be several meV off.", "Spins are opposed in all of the Cr1–Cr2 pairs at 2.48 Å and in all of the Cr2–V2 pairs at 2.57 Å.", "This is the lowest state found from 24 collinear starts. The list's distances and energies, per V or Cr atom, are from rougher runs with fewer k-points, on the structure relaxed from parallel spins. Some spins of a parallel start turned over by themselves, so there is no relaxed parallel state to compare with. The list leaves out further states, from +74 up."]}}